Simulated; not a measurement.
{"material": "amorphous Ho₀.₅Sr₀.₅O₁.₀₇N₀.₁₂ on GaN", "family": "amorphous insulators on GaN and silicon carbide", "design": {"channel": "GaN", "host": "Sr", "guest": "Ho", "share": 0.5, "nitrogen": 0.1}, "what": "one periodic stack of partly crystallised Ho₀.₅Sr₀.₅O₁.₀₇N₀.₁₂ and GaN(0001), with two interfaces", "formula": "Ga120Ho24Sr24H18N126O60", "method": "Quenched from the melt with the learned potential PET-MAD, and partly relaxed in r²SCAN (our DFT code) with the channel's inner planes held. The barriers use this stack's line-up, HSE06 edges for the channel, and dielectric-dependent PBE0 edges for the vibrating glass. The channel is two mirrored halves, whose backs are capped with hydrogen and face each other across a gap.", "check_against_measurements": {"summary": "Barriers for holes were compared with 18 photoemission values from three groups, mostly of simple oxides on GaN. A change of insulator within one group's values was 0.63 eV off, against 1.03 eV for predicting no change, but among the metal oxides alone it was hardly better than predicting no change. Barriers for electrons failed the same check (1.6 eV off, no better than no change), and oxynitrides, the interface's own dipole and the other properties are unchecked.", "properties": {"barrier for holes": {"bar": "missed, with an error in a change of 0.63 eV, where 0.5 was allowed and predicting no change gives 1.03", "least_change_taken_as_resolved": "0.65 eV"}}, "failed": {"barrier for electrons": "an error in a change of 1.63 eV, against a bar of 0.50 and 1.60 for predicting no change"}}, "known_limit": "Against 12 measured cases on GaN and SiC, ten of this method's conduction edges were within about 0.8 eV, as often high as low. MgO's was about 3 eV too low, and that of an oxide of Al and Ti 1.5 eV too high. So a change in the barrier for electrons between insulators was no better than predicting none. Where our DFT code holds a lanthanide's 4f shell in the core, it uses pslibrary's PAW files with an added f projector. That projector was set by agreement with VASP, so a repeat in VASP isn't wholly independent.", "caveats": ["The learned potential treated Ho as Y. DFT has Ho with its 4f shell in the core, so the edges leave out any 4f levels.", "By our own rule, a cell is partly crystallised if its cations' strongest Bragg peak is over half a perfect crystal's. Glassy ones have 0.15 to 0.4 of it, and some lie between.", "The hybrid's gaps of these glasses can miss those of real films by about 2 eV either way. Silica's is 9.9 eV against a measured 8.9 (Afanas'ev and Stesmans, 2000), and MgO's barriers on GaN are 2.3 eV for holes and 0.1 for electrons, against a measured 1.2 and 2.8 (Supardan and colleagues, 2019)."], "quench_ps": 13.8, "partly_crystallised": true, "strongest_bragg_peak_of_the_cations": 0.526, "barriers_ev": {"electrons": 0.749, "holes": -0.23}, "r2scan_gap_at_one_k_point_ev": 0.045, "largest_force_left_ev_angstrom": 0.237, "structure_from_learned_potential": {"lattice_angstrom": [[9.567, 5.524, 0.0], [-9.567, 5.524, 0.0], [0.0, 0.0, 50.954]], "sites_fractional": [["Ga", 0.0026, 0.508, 0.5448], ["Ga", 0.1558, 0.812, 0.5516], ["Ga", 0.0114, 0.0086, 0.5507], ["Ga", 0.1643, 0.3424, 0.551], ["Ga", 0.3487, 0.6709, 0.5512], ["Ga", 0.3303, 0.1641, 0.551], ["Ga", 0.4944, 0.4866, 0.5514], ["Ga", 0.6683, 0.8425, 0.5515], ["Ga", 0.4919, 0.0032, 0.5521], ["Ga", 0.6774, 0.338, 0.5516], ["Ga", 0.8268, 0.6775, 0.5533], ["Ga", 0.8299, 0.1612, 0.5411], ["N", 0.1766, 0.6623, 0.5367], ["N", 0.3204, 0.9901, 0.5389], ["N", 0.1706, 0.1779, 0.5379], ["N", 0.3352, 0.4998, 0.5382], ["N", 0.5037, 0.8432, 0.5382], ["N", 0.5054, 0.3262, 0.5381], ["N", 0.6574, 0.6666, 0.5394], ["N", 0.8402, 0.9995, 0.5368], ["N", 0.6643, 0.166, 0.5381], ["N", 0.8362, 0.5116, 0.539], ["N", 0.9996, 0.8338, 0.5393], ["N", 0.9944, 0.3353, 0.5372], ["Ga", 0.1702, 0.6686, 0.4985], ["Ga", 0.3313, 0.9986, 0.5003], ["Ga", 0.1677, 0.1681, 0.4997], ["Ga", 0.3344, 0.5005, 0.4998], ["Ga", 0.5006, 0.8348, 0.4999], ["Ga", 0.5, 0.3323, 0.4999], ["Ga", 0.6649, 0.6662, 0.5005], ["Ga", 0.834, 0.9964, 0.4983], ["Ga", 0.6628, 0.1663, 0.4988], ["Ga", 0.8317, 0.5018, 0.4994], ["Ga", 0.0001, 0.8329, 0.5003], ["Ga", 0.0021, 0.3347, 0.4977], ["N", 0.0, 0.5, 0.4871], ["N", 0.1667, 0.8333, 0.4871], ["N", 0.0, 0.0, 0.4871], ["N", 0.1667, 0.3333, 0.4871], ["N", 0.3333, 0.6667, 0.4871], ["N", 0.3333, 0.1667, 0.4871], ["N", 0.5, 0.5, 0.4871], ["N", 0.6667, 0.8333, 0.4871], ["N", 0.5, 0.0, 0.4871], ["N", 0.6667, 0.3333, 0.4871], ["N", 0.8333, 0.6667, 0.4871], ["N", 0.8333, 0.1667, 0.4871], ["Ga", 0.0, 0.5, 0.4487], ["Ga", 0.1667, 0.8333, 0.4487], ["Ga", 0.0, 0.0, 0.4487], ["Ga", 0.1667, 0.3333, 0.4487], ["Ga", 0.3333, 0.6667, 0.4487], ["Ga", 0.3333, 0.1667, 0.4487], ["Ga", 0.5, 0.5, 0.4487], ["Ga", 0.6667, 0.8333, 0.4487], ["Ga", 0.5, 0.0, 0.4487], ["Ga", 0.6667, 0.3333, 0.4487], ["Ga", 0.8333, 0.6667, 0.4487], ["Ga", 0.8333, 0.1667, 0.4487], ["N", 0.1667, 0.6667, 0.4361], ["N", 0.3333, 1.0, 0.4361], ["N", 0.1667, 0.1667, 0.4361], ["N", 0.3333, 0.5, 0.4361], ["N", 0.5, 0.8333, 0.4361], ["N", 0.5, 0.3333, 0.4361], ["N", 0.6667, 0.6667, 0.4361], ["N", 0.8333, 1.0, 0.4361], ["N", 0.6667, 0.1667, 0.4361], ["N", 0.8333, 0.5, 0.4361], ["N", 0.0, 0.8333, 0.4361], ["N", 1.0, 0.3333, 0.4361], ["Ga", 0.1667, 0.6667, 0.3977], ["Ga", 0.3333, 1.0, 0.3977], ["Ga", 0.1667, 0.1667, 0.3977], ["Ga", 0.3333, 0.5, 0.3977], ["Ga", 0.5, 0.8333, 0.3977], ["Ga", 0.5, 0.3333, 0.3977], ["Ga", 0.6667, 0.6667, 0.3977], ["Ga", 0.8333, 1.0, 0.3977], ["Ga", 0.6667, 0.1667, 0.3977], ["Ga", 0.8333, 0.5, 0.3977], ["Ga", 0.0, 0.8333, 0.3977], ["Ga", 1.0, 0.3333, 0.3977], ["N", 0.0, 0.5, 0.3852], ["N", 0.1667, 0.8333, 0.3852], ["N", 0.0, 0.0, 0.3852], ["N", 0.1667, 0.3333, 0.3852], ["N", 0.3333, 0.6667, 0.3852], ["N", 0.3333, 0.1667, 0.3852], ["N", 0.5, 0.5, 0.3852], ["N", 0.6667, 0.8333, 0.3852], ["N", 0.5, 0.0, 0.3852], ["N", 0.6667, 0.3333, 0.3852], ["N", 0.8333, 0.6667, 0.3852], ["N", 0.8333, 0.1667, 0.3852], ["Ga", 0.0, 0.5, 0.3468], ["Ga", 0.1667, 0.8333, 0.3468], ["Ga", 0.0, 0.0, 0.3468], ["Ga", 0.1667, 0.3333, 0.3468], ["Ga", 0.3333, 0.6667, 0.3468], ["Ga", 0.3333, 0.1667, 0.3468], ["Ga", 0.5, 0.5, 0.3468], ["Ga", 0.6667, 0.8333, 0.3468], ["Ga", 0.5, 0.0, 0.3468], ["Ga", 0.6667, 0.3333, 0.3468], ["Ga", 0.8333, 0.6667, 0.3468], ["Ga", 0.8333, 0.1667, 0.3468], ["N", 0.1667, 0.6667, 0.3342], ["N", 0.3333, 1.0, 0.3342], ["N", 0.1667, 0.1667, 0.3342], ["N", 0.3333, 0.5, 0.3342], ["N", 0.5, 0.8333, 0.3342], ["N", 0.5, 0.3333, 0.3342], ["N", 0.6667, 0.6667, 0.3342], ["N", 0.8333, 1.0, 0.3342], ["N", 0.6667, 0.1667, 0.3342], ["N", 0.8333, 0.5, 0.3342], ["N", 0.0, 0.8333, 0.3342], ["N", 1.0, 0.3333, 0.3342], ["H", 0.3333, 1.0, 0.3142], ["H", 0.1667, 0.1667, 0.3142], ["H", 0.3333, 0.5, 0.3142], ["H", 0.5, 0.8333, 0.3142], ["H", 0.6667, 0.6667, 0.3142], ["H", 0.6667, 0.1667, 0.3142], ["H", 0.8333, 0.5, 0.3142], ["H", 0.0, 0.8333, 0.3142], ["H", 1.0, 0.3333, 0.3142], ["Ga", 0.0022, 0.4992, 0.0121], ["Ga", 0.17, 0.8407, 0.9988], ["Ga", 0.0013, 0.0049, 0.9971], ["Ga", 0.1668, 0.3393, 0.0015], ["Ga", 0.3304, 0.67, 0.0011], ["Ga", 0.3343, 0.1661, 0.0071], ["Ga", 0.4937, 0.4957, 0.0023], ["Ga", 0.6646, 0.8213, 0.9949], ["Ga", 0.5049, 0.9975, 0.9988], ["Ga", 0.6668, 0.3333, 0.9987], ["Ga", 0.8429, 0.6698, 0.999], ["Ga", 0.8349, 0.1716, 0.0002], ["N", 0.1659, 0.6731, 0.0137], ["N", 0.3389, 0.0003, 0.0126], ["N", 0.167, 0.1696, 0.012], ["N", 0.3321, 0.5041, 0.0136], ["N", 0.5047, 0.831, 0.0113], ["N", 0.5026, 0.3327, 0.0133], ["N", 0.67, 0.6619, 0.0111], ["N", 0.8294, 0.9968, 0.0094], ["N", 0.6662, 0.1681, 0.0119], ["N", 0.8328, 0.4991, 0.0126], ["N", 0.0029, 0.8398, 0.0113], ["N", 1.0, 0.3303, 0.0155], ["Ga", 0.1704, 0.6712, 0.0526], ["Ga", 0.3346, 0.9984, 0.0517], ["Ga", 0.1646, 0.1662, 0.0516], ["Ga", 0.3332, 0.5008, 0.0518], ["Ga", 0.5025, 0.8336, 0.0503], ["Ga", 0.5019, 0.3345, 0.0522], ["Ga", 0.6677, 0.6678, 0.0504], ["Ga", 0.8319, 0.9981, 0.0496], ["Ga", 0.6664, 0.1667, 0.0507], ["Ga", 0.8293, 0.5, 0.0522], ["Ga", 0.0005, 0.8346, 0.0504], ["Ga", 0.9995, 0.3294, 0.0534], ["N", 0.0, 0.5, 0.0635], ["N", 0.1667, 0.8333, 0.0635], ["N", 0.0, 0.0, 0.0635], ["N", 0.1667, 0.3333, 0.0635], ["N", 0.3333, 0.6667, 0.0635], ["N", 0.3333, 0.1667, 0.0635], ["N", 0.5, 0.5, 0.0635], ["N", 0.6667, 0.8333, 0.0635], ["N", 0.5, 0.0, 0.0635], ["N", 0.6667, 0.3333, 0.0635], ["N", 0.8333, 0.6667, 0.0635], ["N", 0.8333, 0.1667, 0.0635], ["Ga", 0.0, 0.5, 0.1019], ["Ga", 0.1667, 0.8333, 0.1019], ["Ga", 0.0, 0.0, 0.1019], ["Ga", 0.1667, 0.3333, 0.1019], ["Ga", 0.3333, 0.6667, 0.1019], ["Ga", 0.3333, 0.1667, 0.1019], ["Ga", 0.5, 0.5, 0.1019], ["Ga", 0.6667, 0.8333, 0.1019], ["Ga", 0.5, 0.0, 0.1019], ["Ga", 0.6667, 0.3333, 0.1019], ["Ga", 0.8333, 0.6667, 0.1019], ["Ga", 0.8333, 0.1667, 0.1019], ["N", 0.1667, 0.6667, 0.1145], ["N", 0.3333, 1.0, 0.1145], ["N", 0.1667, 0.1667, 0.1145], ["N", 0.3333, 0.5, 0.1145], ["N", 0.5, 0.8333, 0.1145], ["N", 0.5, 0.3333, 0.1145], ["N", 0.6667, 0.6667, 0.1145], ["N", 0.8333, 1.0, 0.1145], ["N", 0.6667, 0.1667, 0.1145], ["N", 0.8333, 0.5, 0.1145], ["N", 0.0, 0.8333, 0.1145], ["N", 1.0, 0.3333, 0.1145], ["Ga", 0.1667, 0.6667, 0.1529], ["Ga", 0.3333, 1.0, 0.1529], ["Ga", 0.1667, 0.1667, 0.1529], ["Ga", 0.3333, 0.5, 0.1529], ["Ga", 0.5, 0.8333, 0.1529], ["Ga", 0.5, 0.3333, 0.1529], ["Ga", 0.6667, 0.6667, 0.1529], ["Ga", 0.8333, 1.0, 0.1529], ["Ga", 0.6667, 0.1667, 0.1529], ["Ga", 0.8333, 0.5, 0.1529], ["Ga", 0.0, 0.8333, 0.1529], ["Ga", 1.0, 0.3333, 0.1529], ["N", 0.0, 0.5, 0.1655], ["N", 0.1667, 0.8333, 0.1655], ["N", 0.0, 0.0, 0.1655], ["N", 0.1667, 0.3333, 0.1655], ["N", 0.3333, 0.6667, 0.1655], ["N", 0.3333, 0.1667, 0.1655], ["N", 0.5, 0.5, 0.1655], ["N", 0.6667, 0.8333, 0.1655], ["N", 0.5, 0.0, 0.1655], ["N", 0.6667, 0.3333, 0.1655], ["N", 0.8333, 0.6667, 0.1655], ["N", 0.8333, 0.1667, 0.1655], ["Ga", 0.0, 0.5, 0.2039], ["Ga", 0.1667, 0.8333, 0.2039], ["Ga", 0.0, 0.0, 0.2039], ["Ga", 0.1667, 0.3333, 0.2039], ["Ga", 0.3333, 0.6667, 0.2039], ["Ga", 0.3333, 0.1667, 0.2039], ["Ga", 0.5, 0.5, 0.2039], ["Ga", 0.6667, 0.8333, 0.2039], ["Ga", 0.5, 0.0, 0.2039], ["Ga", 0.6667, 0.3333, 0.2039], ["Ga", 0.8333, 0.6667, 0.2039], ["Ga", 0.8333, 0.1667, 0.2039], ["N", 0.1667, 0.6667, 0.2164], ["N", 0.3333, 1.0, 0.2164], ["N", 0.1667, 0.1667, 0.2164], ["N", 0.3333, 0.5, 0.2164], ["N", 0.5, 0.8333, 0.2164], ["N", 0.5, 0.3333, 0.2164], ["N", 0.6667, 0.6667, 0.2164], ["N", 0.8333, 1.0, 0.2164], ["N", 0.6667, 0.1667, 0.2164], ["N", 0.8333, 0.5, 0.2164], ["N", 0.0, 0.8333, 0.2164], ["N", 1.0, 0.3333, 0.2164], ["H", 0.3333, 1.0, 0.2365], ["H", 0.1667, 0.1667, 0.2365], ["H", 0.3333, 0.5, 0.2365], ["H", 0.5, 0.8333, 0.2365], ["H", 0.6667, 0.6667, 0.2365], ["H", 0.6667, 0.1667, 0.2365], ["H", 0.8333, 0.5, 0.2365], ["H", 0.0, 0.8333, 0.2365], ["H", 1.0, 0.3333, 0.2365], ["Sr", 0.0229, 0.8519, 0.9351], ["Sr", 0.4366, 0.8061, 0.8682], ["O", 0.4648, 0.4226, 0.5858], ["O", 0.3117, 0.1512, 0.5869], ["Sr", 0.9725, 0.5085, 0.9508], ["O", 0.3929, 0.687, 0.587], ["O", 0.3296, 0.7978, 0.6346], ["O", 0.7335, 0.2884, 0.7269], ["Ho", 0.65, 0.5374, 0.9473], ["Ho", 0.5314, 0.9021, 0.6119], ["Sr", 0.3668, 0.0116, 0.804], ["O", 0.1933, 0.8679, 0.9634], ["Sr", 0.5372, 0.6025, 0.6147], ["Ho", 0.7608, 0.6825, 0.6703], ["Ho", 0.7537, 0.0228, 0.6662], ["O", 0.17, 0.2467, 0.6872], ["O", 0.9675, 0.5239, 0.852], ["O", 0.347, 0.9407, 0.8498], ["Sr", 0.8735, 0.5737, 0.6163], ["O", 0.2829, 0.4534, 0.6371], ["O", 0.7938, 0.037, 0.7457], ["O", 0.6503, 0.0973, 0.6367], ["N", 0.0195, 0.2619, 0.8285], ["O", 0.6791, 0.8681, 0.8781], ["Ho", 0.0904, 0.3762, 0.6662], ["Sr", 0.279, 0.0702, 0.7267], ["O", 0.1178, 0.6995, 0.9164], ["O", 0.0202, 0.0342, 0.9609], ["Sr", 0.105, 0.5135, 0.888], ["O", 0.8508, 0.3571, 0.9127], ["Sr", 0.7662, 0.1328, 0.8813], ["O", 0.9637, 0.8242, 0.6394], ["Ho", 0.6213, 0.0697, 0.7334], ["Sr", 0.86, 0.2416, 0.6079], ["O", 0.7928, 0.6576, 0.7642], ["N", 0.8594, 0.5757, 0.6911], ["O", 0.031, 0.0388, 0.5865], ["N", 0.9098, 0.1291, 0.8351], ["O", 0.4573, 0.4569, 0.9667], ["Ho", 0.329, 0.5176, 0.9448], ["O", 0.866, 0.6562, 0.9622], ["Sr", 0.0213, 0.8431, 0.7776], ["Ho", 0.0104, 0.1983, 0.9406], ["Ho", 0.1479, 0.1544, 0.8415], ["O", 0.6683, 0.8289, 0.64], ["O", 0.1827, 0.7686, 0.7992], ["O", 0.198, 0.9352, 0.6849], ["Sr", 0.4324, 0.7145, 0.6852], ["O", 0.3457, 0.2813, 0.862], ["O", 0.5185, 0.9913, 0.9626], ["Sr", 0.216, 0.9279, 0.6101], ["Sr", 0.7731, 0.4785, 0.8824], ["N", 0.8775, 0.9302, 0.6902], ["O", 0.8855, 0.2343, 0.685], ["Ho", 0.9633, 0.1189, 0.7158], ["O", 0.7236, 0.3486, 0.5873], ["O", 0.0044, 0.4515, 0.6323], ["Sr", 0.9753, 0.2209, 0.7773], ["Ho", 0.6802, 0.1738, 0.9407], ["Sr", 0.8939, 0.5011, 0.7492], ["Ho", 0.8373, 0.8992, 0.8488], ["Sr", 0.719, 0.5336, 0.8026], ["O", 0.1091, 0.714, 0.5853], ["O", 0.5752, 0.9743, 0.6932], ["O", 0.8018, 0.7026, 0.5884], ["N", 0.8296, 0.3862, 0.7942], ["O", 0.6524, 0.7618, 0.9587], ["O", 0.0338, 0.9684, 0.8674], ["Sr", 0.0887, 0.799, 0.8433], ["Ho", 0.194, 0.2392, 0.6091], ["O", 0.1471, 0.3669, 0.9665], ["O", 0.4093, 0.6928, 0.9144], ["O", 0.1294, 0.369, 0.586], ["O", 0.1668, 0.0391, 0.8104], ["O", 0.478, 0.0283, 0.5877], ["Sr", 0.2866, 0.7452, 0.7568], ["Ho", 0.0785, 0.022, 0.6653], ["O", 0.6717, 0.3526, 0.9618], ["O", 0.2009, 0.372, 0.912], ["O", 0.4479, 0.6917, 0.7337], ["O", 0.1071, 0.7716, 0.7363], ["Ho", 0.2076, 0.5864, 0.6124], ["O", 0.6977, 0.9123, 0.5856], ["Sr", 0.1408, 0.5374, 0.8124], ["O", 0.4961, 0.2417, 0.691], ["Ho", 0.7352, 0.3469, 0.6872], ["O", 0.1332, 0.471, 0.7653], ["O", 0.2941, 0.6663, 0.9655], ["O", 0.8036, 0.068, 0.9231], ["Ho", 0.8383, 0.3171, 0.8314], ["O", 0.3037, 0.5639, 0.8585], ["Ho", 0.431, 0.3661, 0.6682], ["Sr", 0.4344, 0.1303, 0.8772], ["Sr", 0.6906, 0.7564, 0.7341], ["O", 0.8501, 0.7415, 0.8272], ["Ho", 0.0855, 0.7092, 0.696], ["O", 0.9845, 0.1251, 0.6353], ["O", 0.525, 0.0016, 0.9084], ["O", 0.1257, 0.166, 0.7445], ["O", 0.664, 0.2631, 0.86], ["Ho", 0.3289, 0.8301, 0.9374], ["Ho", 0.6338, 0.8537, 0.9211], ["Ho", 0.3821, 0.4606, 0.8832], ["O", 0.8618, 0.2339, 0.9657], ["Ho", 0.5218, 0.2798, 0.6077], ["O", 0.3083, 0.1656, 0.6393], ["Ho", 0.8587, 0.8978, 0.6109], ["Sr", 0.2652, 0.4461, 0.7313], ["N", 0.6189, 0.4531, 0.6403], ["Sr", 0.4277, 0.0334, 0.6653], ["O", 0.4277, 0.0096, 0.7553], ["O", 0.5491, 0.5813, 0.6875], ["O", 0.589, 0.518, 0.9064], ["O", 0.1778, 0.5606, 0.6929]]}, "structure_after_r2scan": {"lattice_angstrom": [[9.567, 5.524, 0.0], [-9.567, 5.524, 0.0], [0.0, 0.0, 50.954]], "sites_fractional": [["Ga", 0.0056, 0.5126, 0.5481], ["Ga", 0.1562, 0.8095, 0.5498], ["Ga", 0.0073, 0.0037, 0.5514], ["Ga", 0.1631, 0.3403, 0.5514], ["Ga", 0.3476, 0.6675, 0.5516], ["Ga", 0.3275, 0.1646, 0.5512], ["Ga", 0.4995, 0.49, 0.5521], ["Ga", 0.6684, 0.8421, 0.5516], ["Ga", 0.4919, 0.0019, 0.5522], ["Ga", 0.6765, 0.3359, 0.5515], ["Ga", 0.8274, 0.6739, 0.5535], ["Ga", 0.8324, 0.1635, 0.5464], ["N", 0.1786, 0.6617, 0.5362], ["N", 0.3201, 0.991, 0.5391], ["N", 0.1663, 0.174, 0.5382], ["N", 0.3363, 0.4974, 0.5386], ["N", 0.502, 0.8404, 0.5384], ["N", 0.5034, 0.3252, 0.5382], ["N", 0.6603, 0.6679, 0.5393], ["N", 0.8398, 0.9999, 0.5373], ["N", 0.6636, 0.164, 0.5382], ["N", 0.8362, 0.5096, 0.5391], ["N", 0.9999, 0.8312, 0.5391], ["N", 0.9964, 0.3389, 0.5376], ["Ga", 0.1694, 0.6668, 0.4985], ["Ga", 0.3316, 0.999, 0.5003], ["Ga", 0.1667, 0.1678, 0.5001], ["Ga", 0.3342, 0.4998, 0.5003], ["Ga", 0.5002, 0.8344, 0.5002], ["Ga", 0.5002, 0.3322, 0.5002], ["Ga", 0.6654, 0.6666, 0.5007], ["Ga", 0.8341, 0.9986, 0.4992], ["Ga", 0.6648, 0.1661, 0.4996], ["Ga", 0.8328, 0.5017, 0.5], ["Ga", 0.9995, 0.8329, 0.5003], ["Ga", 0.0007, 0.3345, 0.499], ["N", 0.0, 0.5, 0.4871], ["N", 0.1667, 0.8333, 0.4871], ["N", 0.0, 0.0, 0.4871], ["N", 0.1667, 0.3333, 0.4871], ["N", 0.3333, 0.6667, 0.4871], ["N", 0.3333, 0.1667, 0.4871], ["N", 0.5, 0.5, 0.4871], ["N", 0.6667, 0.8333, 0.4871], ["N", 0.5, 0.0, 0.4871], ["N", 0.6667, 0.3333, 0.4871], ["N", 0.8333, 0.6667, 0.4871], ["N", 0.8333, 0.1667, 0.4871], ["Ga", 0.0, 0.5, 0.4487], ["Ga", 0.1667, 0.8333, 0.4487], ["Ga", 0.0, 0.0, 0.4487], ["Ga", 0.1667, 0.3333, 0.4487], ["Ga", 0.3333, 0.6667, 0.4487], ["Ga", 0.3333, 0.1667, 0.4487], ["Ga", 0.5, 0.5, 0.4487], ["Ga", 0.6667, 0.8333, 0.4487], ["Ga", 0.5, 0.0, 0.4487], ["Ga", 0.6667, 0.3333, 0.4487], ["Ga", 0.8333, 0.6667, 0.4487], ["Ga", 0.8333, 0.1667, 0.4487], ["N", 0.1667, 0.6667, 0.4361], ["N", 0.3333, 1.0, 0.4361], ["N", 0.1667, 0.1667, 0.4361], ["N", 0.3333, 0.5, 0.4361], ["N", 0.5, 0.8333, 0.4361], ["N", 0.5, 0.3333, 0.4361], ["N", 0.6667, 0.6667, 0.4361], ["N", 0.8333, 1.0, 0.4361], ["N", 0.6667, 0.1667, 0.4361], ["N", 0.8333, 0.5, 0.4361], ["N", 0.0, 0.8333, 0.4361], ["N", 1.0, 0.3333, 0.4361], ["Ga", 0.1667, 0.6667, 0.3977], ["Ga", 0.3333, 1.0, 0.3977], ["Ga", 0.1667, 0.1667, 0.3977], ["Ga", 0.3333, 0.5, 0.3977], ["Ga", 0.5, 0.8333, 0.3977], ["Ga", 0.5, 0.3333, 0.3977], ["Ga", 0.6667, 0.6667, 0.3977], ["Ga", 0.8333, 1.0, 0.3977], ["Ga", 0.6667, 0.1667, 0.3977], ["Ga", 0.8333, 0.5, 0.3977], ["Ga", 0.0, 0.8333, 0.3977], ["Ga", 1.0, 0.3333, 0.3977], ["N", 0.0, 0.5, 0.3852], ["N", 0.1667, 0.8333, 0.3852], ["N", 0.0, 0.0, 0.3852], ["N", 0.1667, 0.3333, 0.3852], ["N", 0.3333, 0.6667, 0.3852], ["N", 0.3333, 0.1667, 0.3852], ["N", 0.5, 0.5, 0.3852], ["N", 0.6667, 0.8333, 0.3852], ["N", 0.5, 0.0, 0.3852], ["N", 0.6667, 0.3333, 0.3852], ["N", 0.8333, 0.6667, 0.3852], ["N", 0.8333, 0.1667, 0.3852], ["Ga", 0.0, 0.5, 0.3468], ["Ga", 0.1667, 0.8333, 0.3468], ["Ga", 0.0, 0.0, 0.3468], ["Ga", 0.1667, 0.3333, 0.3468], ["Ga", 0.3333, 0.6667, 0.3468], ["Ga", 0.3333, 0.1667, 0.3468], ["Ga", 0.5, 0.5, 0.3468], ["Ga", 0.6667, 0.8333, 0.3468], ["Ga", 0.5, 0.0, 0.3468], ["Ga", 0.6667, 0.3333, 0.3468], ["Ga", 0.8333, 0.6667, 0.3468], ["Ga", 0.8333, 0.1667, 0.3468], ["N", 0.1667, 0.6667, 0.3342], ["N", 0.3333, 1.0, 0.3342], ["N", 0.1667, 0.1667, 0.3342], ["N", 0.3333, 0.5, 0.3342], ["N", 0.5, 0.8333, 0.3342], ["N", 0.5, 0.3333, 0.3342], ["N", 0.6667, 0.6667, 0.3342], ["N", 0.8333, 1.0, 0.3342], ["N", 0.6667, 0.1667, 0.3342], ["N", 0.8333, 0.5, 0.3342], ["N", 0.0, 0.8333, 0.3342], ["N", 1.0, 0.3333, 0.3342], ["H", 0.3333, 1.0, 0.3142], ["H", 0.1667, 0.1667, 0.3142], ["H", 0.3333, 0.5, 0.3142], ["H", 0.5, 0.8333, 0.3142], ["H", 0.6667, 0.6667, 0.3142], ["H", 0.6667, 0.1667, 0.3142], ["H", 0.8333, 0.5, 0.3142], ["H", 0.0, 0.8333, 0.3142], ["H", 1.0, 0.3333, 0.3142], ["Ga", 0.002, 0.499, 0.011], ["Ga", 0.1714, 0.842, 0.9991], ["Ga", 0.003, 0.0075, 0.9973], ["Ga", 0.1672, 0.3378, 0.0012], ["Ga", 0.3309, 0.6697, 0.0009], ["Ga", 0.3356, 0.1673, 0.9966], ["Ga", 0.4946, 0.496, 0.0022], ["Ga", 0.6647, 0.8233, 0.9943], ["Ga", 0.5027, 0.9978, 0.9984], ["Ga", 0.6637, 0.3325, 0.9985], ["Ga", 0.8412, 0.6708, 0.9985], ["Ga", 0.8337, 0.1715, 1.0], ["N", 0.1659, 0.672, 0.0137], ["N", 0.3391, 0.0012, 0.0123], ["N", 0.1677, 0.1702, 0.0119], ["N", 0.3324, 0.5042, 0.0136], ["N", 0.5047, 0.8312, 0.0112], ["N", 0.5017, 0.3331, 0.0129], ["N", 0.6702, 0.6644, 0.0111], ["N", 0.8289, 0.9977, 0.0096], ["N", 0.666, 0.1685, 0.0119], ["N", 0.833, 0.5001, 0.0123], ["N", 0.0021, 0.8394, 0.0113], ["N", 0.9997, 0.3308, 0.0151], ["Ga", 0.1704, 0.6715, 0.0522], ["Ga", 0.3351, 0.0014, 0.0503], ["Ga", 0.1672, 0.1661, 0.0502], ["Ga", 0.3331, 0.5005, 0.0515], ["Ga", 0.5025, 0.8342, 0.0499], ["Ga", 0.4992, 0.3318, 0.0508], ["Ga", 0.6673, 0.6676, 0.05], ["Ga", 0.8323, 0.9983, 0.0492], ["Ga", 0.6658, 0.1666, 0.0503], ["Ga", 0.8288, 0.4999, 0.0516], ["Ga", 0.0006, 0.8349, 0.05], ["Ga", 0.9999, 0.3294, 0.0529], ["N", 0.0, 0.5, 0.0635], ["N", 0.1667, 0.8333, 0.0635], ["N", 0.0, 0.0, 0.0635], ["N", 0.1667, 0.3333, 0.0635], ["N", 0.3333, 0.6667, 0.0635], ["N", 0.3333, 0.1667, 0.0635], ["N", 0.5, 0.5, 0.0635], ["N", 0.6667, 0.8333, 0.0635], ["N", 0.5, 0.0, 0.0635], ["N", 0.6667, 0.3333, 0.0635], ["N", 0.8333, 0.6667, 0.0635], ["N", 0.8333, 0.1667, 0.0635], ["Ga", 0.0, 0.5, 0.1019], ["Ga", 0.1667, 0.8333, 0.1019], ["Ga", 0.0, 0.0, 0.1019], ["Ga", 0.1667, 0.3333, 0.1019], ["Ga", 0.3333, 0.6667, 0.1019], ["Ga", 0.3333, 0.1667, 0.1019], ["Ga", 0.5, 0.5, 0.1019], ["Ga", 0.6667, 0.8333, 0.1019], ["Ga", 0.5, 0.0, 0.1019], ["Ga", 0.6667, 0.3333, 0.1019], ["Ga", 0.8333, 0.6667, 0.1019], ["Ga", 0.8333, 0.1667, 0.1019], ["N", 0.1667, 0.6667, 0.1145], ["N", 0.3333, 1.0, 0.1145], ["N", 0.1667, 0.1667, 0.1145], ["N", 0.3333, 0.5, 0.1145], ["N", 0.5, 0.8333, 0.1145], ["N", 0.5, 0.3333, 0.1145], ["N", 0.6667, 0.6667, 0.1145], ["N", 0.8333, 1.0, 0.1145], ["N", 0.6667, 0.1667, 0.1145], ["N", 0.8333, 0.5, 0.1145], ["N", 0.0, 0.8333, 0.1145], ["N", 1.0, 0.3333, 0.1145], ["Ga", 0.1667, 0.6667, 0.1529], ["Ga", 0.3333, 1.0, 0.1529], ["Ga", 0.1667, 0.1667, 0.1529], ["Ga", 0.3333, 0.5, 0.1529], ["Ga", 0.5, 0.8333, 0.1529], ["Ga", 0.5, 0.3333, 0.1529], ["Ga", 0.6667, 0.6667, 0.1529], ["Ga", 0.8333, 1.0, 0.1529], ["Ga", 0.6667, 0.1667, 0.1529], ["Ga", 0.8333, 0.5, 0.1529], ["Ga", 0.0, 0.8333, 0.1529], ["Ga", 1.0, 0.3333, 0.1529], ["N", 0.0, 0.5, 0.1655], ["N", 0.1667, 0.8333, 0.1655], ["N", 0.0, 0.0, 0.1655], ["N", 0.1667, 0.3333, 0.1655], ["N", 0.3333, 0.6667, 0.1655], ["N", 0.3333, 0.1667, 0.1655], ["N", 0.5, 0.5, 0.1655], ["N", 0.6667, 0.8333, 0.1655], ["N", 0.5, 0.0, 0.1655], ["N", 0.6667, 0.3333, 0.1655], ["N", 0.8333, 0.6667, 0.1655], ["N", 0.8333, 0.1667, 0.1655], ["Ga", 0.0, 0.5, 0.2039], ["Ga", 0.1667, 0.8333, 0.2039], ["Ga", 0.0, 0.0, 0.2039], ["Ga", 0.1667, 0.3333, 0.2039], ["Ga", 0.3333, 0.6667, 0.2039], ["Ga", 0.3333, 0.1667, 0.2039], ["Ga", 0.5, 0.5, 0.2039], ["Ga", 0.6667, 0.8333, 0.2039], ["Ga", 0.5, 0.0, 0.2039], ["Ga", 0.6667, 0.3333, 0.2039], ["Ga", 0.8333, 0.6667, 0.2039], ["Ga", 0.8333, 0.1667, 0.2039], ["N", 0.1667, 0.6667, 0.2164], ["N", 0.3333, 1.0, 0.2164], ["N", 0.1667, 0.1667, 0.2164], ["N", 0.3333, 0.5, 0.2164], ["N", 0.5, 0.8333, 0.2164], ["N", 0.5, 0.3333, 0.2164], ["N", 0.6667, 0.6667, 0.2164], ["N", 0.8333, 1.0, 0.2164], ["N", 0.6667, 0.1667, 0.2164], ["N", 0.8333, 0.5, 0.2164], ["N", 0.0, 0.8333, 0.2164], ["N", 1.0, 0.3333, 0.2164], ["H", 0.3333, 1.0, 0.2365], ["H", 0.1667, 0.1667, 0.2365], ["H", 0.3333, 0.5, 0.2365], ["H", 0.5, 0.8333, 0.2365], ["H", 0.6667, 0.6667, 0.2365], ["H", 0.6667, 0.1667, 0.2365], ["H", 0.8333, 0.5, 0.2365], ["H", 0.0, 0.8333, 0.2365], ["H", 1.0, 0.3333, 0.2365], ["Sr", 0.0222, 0.8529, 0.9352], ["Sr", 0.4305, 0.7975, 0.8693], ["O", 0.4967, 0.4406, 0.5862], ["O", 0.3052, 0.1583, 0.5872], ["Sr", 0.9701, 0.5121, 0.95], ["O", 0.3819, 0.6741, 0.5876], ["O", 0.308, 0.7791, 0.6329], ["O", 0.7153, 0.2743, 0.7262], ["Ho", 0.6454, 0.5275, 0.9461], ["Ho", 0.5134, 0.883, 0.6117], ["Sr", 0.3508, 0.995, 0.8041], ["O", 0.185, 0.8531, 0.9636], ["Sr", 0.5024, 0.5752, 0.6208], ["Ho", 0.7469, 0.6771, 0.6725], ["Ho", 0.725, 0.0011, 0.6666], ["O", 0.1354, 0.22, 0.6875], ["O", 0.9571, 0.5115, 0.852], ["O", 0.3343, 0.926, 0.8501], ["Sr", 0.8528, 0.558, 0.619], ["O", 0.2555, 0.4227, 0.6376], ["O", 0.7667, 0.0213, 0.7453], ["O", 0.6248, 0.0728, 0.6372], ["N", 0.0044, 0.255, 0.8292], ["O", 0.6746, 0.8653, 0.8789], ["Ho", 0.0692, 0.3594, 0.6664], ["Sr", 0.2457, 0.0393, 0.7275], ["O", 0.1201, 0.6998, 0.9163], ["O", 0.0136, 0.0321, 0.9611], ["Sr", 0.0965, 0.5079, 0.8879], ["O", 0.844, 0.3597, 0.9128], ["Sr", 0.7783, 0.1325, 0.8795], ["O", 0.9278, 0.8013, 0.6417], ["Ho", 0.5988, 0.0587, 0.7332], ["Sr", 0.8334, 0.2215, 0.6101], ["O", 0.7696, 0.6485, 0.7648], ["N", 0.8367, 0.5583, 0.6904], ["O", 0.0229, 0.0163, 0.5875], ["N", 0.8928, 0.1076, 0.8339], ["O", 0.4621, 0.4681, 0.9664], ["Ho", 0.3278, 0.5171, 0.9442], ["O", 0.8586, 0.6554, 0.9617], ["Sr", 0.9983, 0.8168, 0.7804], ["Ho", 0.008, 0.1974, 0.9411], ["Ho", 0.1268, 0.1408, 0.8413], ["O", 0.6472, 0.8152, 0.6392], ["O", 0.1697, 0.7502, 0.8], ["O", 0.1693, 0.9092, 0.6855], ["Sr", 0.4081, 0.6926, 0.6875], ["O", 0.325, 0.2631, 0.8625], ["O", 0.5212, 0.9907, 0.9625], ["Sr", 0.2011, 0.9187, 0.6077], ["Sr", 0.7599, 0.4678, 0.881], ["N", 0.8484, 0.9089, 0.6912], ["O", 0.8601, 0.2152, 0.6834], ["Ho", 0.9356, 0.1024, 0.7153], ["O", 0.7169, 0.3398, 0.5873], ["O", 0.9898, 0.4373, 0.6325], ["Sr", 0.959, 0.1862, 0.7798], ["Ho", 0.6803, 0.1744, 0.9396], ["Sr", 0.8648, 0.4805, 0.7512], ["Ho", 0.8214, 0.8884, 0.8476], ["Sr", 0.682, 0.5222, 0.8027], ["O", 0.0961, 0.6851, 0.5839], ["O", 0.5516, 0.9557, 0.6938], ["O", 0.8124, 0.702, 0.5885], ["N", 0.7886, 0.3806, 0.7952], ["O", 0.6546, 0.7699, 0.9584], ["O", 0.0153, 0.9554, 0.8663], ["Sr", 0.0739, 0.7841, 0.8435], ["Ho", 0.1657, 0.2156, 0.6112], ["O", 0.1472, 0.3679, 0.9664], ["O", 0.4058, 0.693, 0.9152], ["O", 0.1286, 0.3602, 0.5864], ["O", 0.1519, 0.026, 0.8105], ["O", 0.4644, 0.0155, 0.5877], ["Sr", 0.2637, 0.7216, 0.7576], ["Ho", 0.0543, 0.0011, 0.666], ["O", 0.6722, 0.3523, 0.9615], ["O", 0.1921, 0.3676, 0.9124], ["O", 0.4238, 0.6616, 0.7342], ["O", 0.0825, 0.7449, 0.737], ["Ho", 0.1873, 0.5706, 0.6114], ["O", 0.6888, 0.9071, 0.5858], ["Sr", 0.1381, 0.5162, 0.8149], ["O", 0.4732, 0.22, 0.6916], ["Ho", 0.7124, 0.3305, 0.6869], ["O", 0.1178, 0.4464, 0.7679], ["O", 0.2969, 0.6654, 0.9655], ["O", 0.8035, 0.073, 0.9228], ["Ho", 0.8228, 0.3098, 0.8303], ["O", 0.2989, 0.5535, 0.8589], ["Ho", 0.4094, 0.3393, 0.6681], ["Sr", 0.4257, 0.1191, 0.8768], ["Sr", 0.6741, 0.7551, 0.7372], ["O", 0.8348, 0.7271, 0.827], ["Ho", 0.0607, 0.6852, 0.697], ["O", 0.9606, 0.1007, 0.6349], ["O", 0.5216, 0.9967, 0.9093], ["O", 0.0944, 0.1408, 0.7441], ["O", 0.658, 0.2496, 0.8603], ["Ho", 0.3285, 0.8282, 0.9377], ["Ho", 0.6296, 0.8605, 0.9215], ["Ho", 0.3668, 0.4415, 0.8836], ["O", 0.8593, 0.2316, 0.9655], ["Ho", 0.5162, 0.2742, 0.606], ["O", 0.2656, 0.131, 0.6408], ["Ho", 0.8398, 0.882, 0.6114], ["Sr", 0.2365, 0.4178, 0.7325], ["N", 0.5926, 0.4136, 0.6408], ["Sr", 0.4017, 0.0126, 0.6652], ["O", 0.404, 0.9878, 0.7547], ["O", 0.5204, 0.5598, 0.6821], ["O", 0.5699, 0.4986, 0.9063], ["O", 0.1519, 0.5381, 0.6934]]}, "definitions": "The barrier for holes is the channel's valence edge less the insulator's, and that for electrons is the insulator's conduction edge less the channel's. By our own rule, the glass's valence edge passes over one filled level for every 20 anions, which in oxides usually puts it 0.2 to 0.7 eV under the highest, and with nitrogen can put it further. Its conduction edge passes over up to as many empty levels that are spread over fewer than ten atoms.", "run_times": ["r²SCAN and HSE06 on the channel's crystal in our DFT code (4 atoms): 11 s on 16 vCPUs (Intel Xeon).", "melt, quench and vibrations of the glass with PET-MAD, 6 runs (101 atoms): 872 to 2,084 s each on 4 vCPUs (AMD EPYC, Intel Xeon).", "r²SCAN relaxation of the glass in our DFT code, 6 runs (101 atoms): 338 to 835 s each on 16 vCPUs (AMD EPYC, Intel Xeon).", "levels of the glass in our DFT code, once with HSE06 and twice with dielectric-dependent PBE0, 6 runs (101 atoms): 311 to 2,455 s each on 16 vCPUs (AMD EPYC, Intel Xeon).", "melt and quench of the insulator on the channel with PET-MAD, 10 runs (282 atoms): 1,030 to 6,044 s each on 16 vCPUs (AMD EPYC, Intel Xeon).", "r²SCAN relaxation of the stack in our DFT code, 10 runs (372 atoms): 423 to 3,792 s each on 16 vCPUs (AMD EPYC, Intel Xeon)."]}